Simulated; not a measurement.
{"material": "amorphous SiO₂/largely crystalline HfO₂ with an oxide layer of 75% Ca and 25% V", "family": "dipole layers between amorphous silica and largely crystalline hafnia", "design": {"dopant": "Ca", "codopant": "V", "share": 25}, "added_cations_1e14_per_cm2": {"Ca": 5.44, "V": 1.81}, "method": "Learned potentials made this structure. NEP89 quenched the two films, and PET-MAD relaxed them, and then, with every mass set to 25 u, melted the middle of the stack at 5000 K, held it at 3200 K for 4.5 ps, cooled it to 1400 K in 9 ps and then to 100 K, and relaxed it. r²SCAN at 500 eV (PAW, Γ point, dipole correction) then relaxed it for up to 12 steps, towards 0.12 eV/Å. Atoms tagged 0 stayed where the potentials put them, and those tagged 2 moved as one body. The undoped stacks' and crystalline oxides' values were calculated beforehand in the DFT code, with the same PAW files. A threshold shift is the vacuum step of a blank, which is the same stack with a layer of HfO₂, less this stack's.", "check_against_measurements": "This method missed its check: for six elements, differences between mean shifts were 0.32 V off, where 0.25 was allowed and predicting no change gives 0.44. That supports a large change's direction, and not its size. The other quantities are unchecked. No measured shift was compared for Ca. No measured shift was compared for V.", "limits": "There is no silicon channel, gate metal or fixed charge, and the layer was put at the interface by hand. The potentials have no explicit long-range electrostatics. PET-MAD's energies favour large dipoles more than r²SCAN's do, so it probably exaggerates differences between layers. The slab's free faces can set its gap. The melt's height is fixed by an assumed volume for each oxide, which the added thickness mostly repeats.", "note": "This is one small glass. Its step scatters from glass to glass by 0.6 to 1.2 V, depending on the layer, so only the mean of many is a prediction. A state's shares are as the DFT code divides it among the atoms, and another division would give other shares.", "zero_of_the_shifts": "The blank only adds HfO₂ to HfO₂, which should shift nothing, yet its vacuum step lies 0.26 ± 0.05 V from that of the stack with no layer, for an unknown cause. So the zero of these shifts is unsure by about that much, and those from the blank were mostly more negative than the measured ones.", "threshold_shift_of_all_cells_V": {"mean": -0.585, "standard_error": 0.078, "cells": 127, "mean_from_the_stack_with_no_layer": -0.326}, "r2SCAN": {"vacuum_step_hafnia_less_silica_eV": 1.391, "slab_gap_eV": 2.615, "highest_filled_state_shares": {"O": 0.95, "Si": 0.0, "Hf": 0.04, "Ca": 0.01, "V": 0.0}, "lowest_empty_state_shares": {"O": 0.25, "Si": 0.0, "Hf": 0.02, "Ca": 0.01, "V": 0.72}, "threshold_shift_V": -2.165, "largest_force_left_eV_per_angstrom": 0.04, "dopants": {"Ca": {"effective_coordination_number": 4.54, "oxygen_bond_angstrom": 2.348, "share_of_its_oxygens_on_Si": 0.21, "share_of_its_oxygens_on_Hf": 0.58}, "V": {"effective_coordination_number": 3.92, "oxygen_bond_angstrom": 1.739, "share_of_its_oxygens_on_Si": 0.11, "share_of_its_oxygens_on_Hf": 0.44}}, "Si_O_Si_bridges": 47, "oxygens_on_one_Si": 2, "O_O_bonds": 0}, "structure_from_the_learned_potentials": {"cell_angstrom": [10.5, 10.5, 29.0], "elements": "O O O O O O Si O O O O Si O Si O O O O O O Si Si O O O Si O O Si Si O O Si O O O Si Si O O O Si O Si O Si O O O O O Si Si Si O O Si Si O Si O Si O Si O O O Si O O O Si O O O Hf O O O Hf Hf Hf O O O Hf Hf O O O O O O O O O O O Hf O O Hf O Hf O Hf O O Hf Hf O O Hf O O Hf Hf Hf O O O O O Hf Hf Hf O O O O O O Hf O O O Hf Hf O O Hf Hf O O O O Ca V O O O Ca O O V Ca Ca O O O O Ca Ca", "tags": "1000110101101101010001000110101111010011010010111001100011011011001000101211222212112122121222211111122121122121211221122221211112122112111222121111111111111111111", "positions_angstrom": [[0.337, 5.616, 12.798], [0.661, 9.747, 8.183], [6.392, 0.08, 5.918], [7.056, 6.276, 7.808], [9.358, 1.204, 11.834], [6.607, 4.413, 9.668], [3.548, 4.322, 8.43], [1.315, 0.399, 12.564], [1.014, 5.761, 5.56], [1.741, 9.193, 10.556], [5.631, 7.943, 13.494], [2.032, 4.522, 5.859], [4.026, 6.942, 11.657], [6.698, 9.29, 9.995], [0.21, 8.219, 6.065], [8.656, 2.156, 9.485], [8.786, 9.761, 6.908], [3.733, 5.325, 9.674], [6.623, 9.384, 8.332], [3.448, 2.837, 9.077], [7.683, 5.137, 8.738], [4.721, 8.311, 12.227], [4.848, 4.446, 7.46], [6.923, 8.059, 5.982], [3.56, 4.6, 5.207], [10.411, 6.161, 9.538], [5.232, 4.565, 11.86], [0.083, 6.417, 7.971], [1.55, 10.302, 9.413], [8.781, 2.547, 7.932], [7.62, 8.004, 10.424], [2.688, 4.704, 12.03], [1.917, 9.401, 12.154], [3.458, 9.309, 12.634], [0.452, 0.403, 5.804], [0.699, 3.027, 11.982], [10.4, 6.648, 6.361], [6.131, 1.59, 6.485], [0.807, 5.011, 10.22], [8.909, 7.401, 12.761], [1.228, 3.154, 5.41], [1.107, 4.584, 11.798], [7.602, 1.926, 7.044], [0.953, 1.858, 6.371], [10.127, 7.325, 10.623], [5.069, 4.354, 5.854], [8.8, 5.722, 9.755], [5.359, 9.032, 10.872], [7.246, 2.788, 11.617], [2.431, 1.623, 6.98], [10.278, 2.245, 7.425], [0.458, 1.46, 11.639], [8.094, 1.568, 10.878], [3.51, 1.493, 8.172], [5.62, 2.829, 5.533], [5.017, 1.381, 7.639], [8.545, 6.934, 11.199], [6.714, 4.294, 11.28], [8.871, 6.285, 5.875], [3.933, 5.399, 11.286], [0.857, 1.114, 10.097], [7.275, 6.494, 6.216], [7.618, 5.565, 11.836], [10.468, 7.154, 13.273], [2.263, 4.556, 7.471], [8.531, 4.134, 7.8], [7.272, 0.219, 10.559], [10.399, 9.663, 6.737], [6.222, 5.468, 5.461], [3.064, 0.186, 8.982], [1.062, 8.23, 12.818], [7.186, 9.444, 6.797], [8.787, 9.346, 18.428], [4.028, 10.242, 23.781], [2.281, 3.959, 17.885], [9.339, 7.814, 19.624], [9.264, 2.595, 21.779], [7.524, 7.802, 23.735], [7.53, 10.245, 23.784], [5.775, 3.843, 23.363], [5.864, 3.029, 19.629], [7.527, 1.184, 22.258], [0.49, 9.114, 19.878], [7.528, 1.488, 20.121], [4.026, 2.549, 23.73], [0.572, 0.043, 18.391], [4.03, 6.429, 22.257], [9.277, 0.065, 21.97], [3.71, 2.511, 15.803], [4.024, 4.992, 23.789], [0.226, 0.181, 16.37], [2.27, 2.589, 21.778], [0.53, 4.989, 23.793], [9.272, 7.843, 21.778], [5.779, 0.066, 21.966], [7.458, 7.095, 20.116], [7.649, 4.011, 19.52], [5.097, 7.092, 17.856], [2.325, 2.674, 19.639], [7.42, 6.749, 16.192], [9.374, 1.423, 18.27], [5.78, 9.094, 23.356], [5.773, 2.592, 21.775], [4.008, 5.425, 18.207], [7.525, 4.994, 23.793], [9.328, 2.86, 19.644], [2.52, 7.972, 15.517], [0.52, 2.547, 23.734], [9.274, 3.844, 23.368], [5.61, 7.886, 19.639], [5.779, 5.313, 21.973], [3.991, 1.423, 20.131], [7.527, 6.432, 22.263], [4.014, 6.561, 20.113], [3.986, 9.122, 19.975], [2.281, 9.091, 23.356], [0.531, 6.426, 22.261], [7.509, 0.43, 18.288], [0.608, 3.922, 19.847], [2.286, 7.838, 21.771], [7.52, 2.551, 23.736], [4.034, 7.8, 23.729], [9.278, 5.317, 21.981], [2.252, 8.039, 19.638], [4.027, 1.18, 22.256], [0.5, 5.324, 18.383], [0.542, 6.604, 20.106], [6.048, 9.588, 18.66], [0.61, 1.385, 20.121], [0.536, 7.797, 23.728], [5.749, 1.668, 18.161], [2.279, 5.311, 21.971], [9.278, 9.096, 23.361], [2.251, 6.601, 18.156], [0.317, 8.136, 17.302], [0.528, 10.238, 23.786], [7.714, 5.095, 17.361], [4.102, 0.07, 18.476], [5.8, 4.407, 17.882], [2.275, 0.063, 21.967], [0.526, 1.179, 22.26], [2.276, 3.843, 23.363], [4.362, 10.297, 16.495], [5.78, 7.842, 21.771], [2.275, 1.348, 18.092], [3.632, 5.154, 16.028], [7.117, 6.113, 14.197], [1.154, 7.246, 16.153], [10.309, 7.426, 14.846], [2.364, 9.445, 18.162], [7.628, 3.917, 15.732], [9.556, 2.277, 16.125], [4.026, 3.95, 19.704], [1.238, 3.082, 15.316], [2.592, 3.748, 16.105], [4.812, 8.194, 15.882], [2.372, 0.547, 15.736], [0.93, 5.547, 16.299], [9.562, 3.931, 17.745], [7.659, 0.649, 16.313], [9.214, 6.319, 18.289], [5.975, 2.275, 16.025], [9.018, 8.995, 16.146]]}, "structure_after_r2SCAN": {"cell_angstrom": [10.5, 10.5, 29.0], "elements": "O O O O O O Si O O O O Si O Si O O O O O O Si Si O O O Si O O Si Si O O Si O O O Si Si O O O Si O Si O Si O O O O O Si Si Si O O Si Si O Si O Si O Si O O O Si O O O Si O O O Hf O O O Hf Hf Hf O O O Hf Hf O O O O O O O O O O O Hf O O Hf O Hf O Hf O O Hf Hf O O Hf O O Hf Hf Hf O O O O O Hf Hf Hf O O O O O O Hf O O O Hf Hf O O Hf Hf O O O O Ca V O O O Ca O O V Ca Ca O O O O Ca Ca", "tags": "1000110101101101010001000110101111010011010010111001100011011011001000101211222212112122121222211111122121122121211221122221211112122112111222121111111111111111111", "positions_angstrom": [[0.243, 5.63, 12.808], [0.661, 9.747, 8.183], [6.392, 0.08, 5.918], [7.056, 6.276, 7.808], [9.337, 1.217, 11.815], [6.586, 4.416, 9.638], [3.548, 4.322, 8.43], [1.265, 0.381, 12.536], [1.014, 5.761, 5.56], [1.72, 9.191, 10.53], [5.639, 8.086, 13.39], [2.032, 4.522, 5.859], [4.035, 6.963, 11.616], [6.667, 9.31, 9.989], [0.21, 8.219, 6.065], [8.648, 2.142, 9.471], [8.786, 9.761, 6.908], [3.695, 5.332, 9.665], [6.623, 9.384, 8.332], [3.448, 2.837, 9.077], [7.683, 5.137, 8.738], [4.687, 8.366, 12.153], [4.848, 4.446, 7.46], [6.923, 8.059, 5.982], [3.56, 4.6, 5.207], [10.399, 6.18, 9.546], [5.179, 4.54, 11.81], [0.083, 6.417, 7.971], [1.545, 10.312, 9.416], [8.781, 2.547, 7.932], [7.561, 8.013, 10.39], [2.644, 4.756, 12.053], [1.88, 9.38, 12.136], [3.43, 9.353, 12.563], [0.452, 0.403, 5.804], [0.68, 3.038, 11.952], [10.4, 6.648, 6.361], [6.131, 1.59, 6.485], [0.789, 5.046, 10.247], [8.883, 7.439, 12.698], [1.228, 3.154, 5.41], [1.06, 4.614, 11.842], [7.602, 1.926, 7.044], [0.953, 1.858, 6.371], [10.068, 7.392, 10.54], [5.069, 4.354, 5.854], [8.798, 5.703, 9.751], [5.284, 9.074, 10.773], [7.239, 2.82, 11.582], [2.431, 1.623, 6.98], [10.278, 2.245, 7.425], [0.437, 1.471, 11.622], [8.071, 1.582, 10.873], [3.51, 1.493, 8.172], [5.62, 2.829, 5.533], [5.017, 1.381, 7.639], [8.51, 6.968, 11.171], [6.677, 4.32, 11.26], [8.871, 6.285, 5.875], [3.892, 5.418, 11.286], [0.846, 1.129, 10.076], [7.275, 6.494, 6.216], [7.554, 5.61, 11.784], [10.42, 7.197, 13.291], [2.263, 4.556, 7.471], [8.531, 4.134, 7.8], [7.242, 0.238, 10.551], [10.399, 9.663, 6.737], [6.222, 5.468, 5.461], [3.064, 0.186, 8.982], [1.08, 8.136, 12.698], [7.186, 9.444, 6.797], [8.633, 9.661, 18.195], [3.876, 10.562, 23.526], [2.142, 4.294, 17.65], [9.206, 8.135, 19.384], [9.113, 2.915, 21.524], [7.373, 8.121, 23.48], [7.378, 10.564, 23.528], [5.624, 4.163, 23.108], [5.699, 3.335, 19.404], [7.375, 1.504, 22.003], [0.349, 9.446, 19.651], [7.374, 1.802, 19.858], [3.874, 2.869, 23.475], [0.415, 0.353, 18.148], [3.879, 6.749, 22.002], [9.126, 0.385, 21.714], [3.536, 2.882, 15.584], [3.873, 5.312, 23.534], [0.074, 0.494, 16.127], [2.119, 2.909, 21.523], [0.379, 5.308, 23.538], [9.121, 8.163, 21.522], [5.628, 0.386, 21.711], [7.307, 7.421, 19.84], [7.493, 4.326, 19.268], [4.943, 7.398, 17.606], [2.168, 2.985, 19.395], [7.317, 7.094, 16.07], [9.22, 1.728, 18.019], [5.628, 9.414, 23.1], [5.622, 2.912, 21.52], [3.872, 5.728, 17.978], [7.374, 5.313, 23.538], [9.168, 3.15, 19.408], [2.418, 8.332, 15.318], [0.369, 2.866, 23.478], [9.123, 4.163, 23.112], [5.464, 8.21, 19.384], [5.627, 5.633, 21.718], [3.848, 1.748, 19.865], [7.376, 6.752, 22.008], [3.842, 6.886, 19.834], [3.852, 9.454, 19.734], [2.129, 9.411, 23.101], [0.38, 6.746, 22.006], [7.354, 0.745, 18.021], [0.445, 4.224, 19.607], [2.135, 8.158, 21.516], [7.368, 2.87, 23.481], [3.883, 8.119, 23.474], [9.127, 5.636, 21.726], [2.11, 8.384, 19.41], [3.875, 1.5, 22.0], [0.329, 5.603, 18.148], [0.43, 6.924, 19.831], [5.895, 9.885, 18.359], [0.455, 1.698, 19.86], [0.384, 8.117, 23.472], [5.597, 1.986, 17.925], [2.127, 5.631, 21.716], [9.126, 9.415, 23.106], [2.106, 6.974, 17.838], [0.184, 8.475, 17.153], [0.377, 10.558, 23.531], [7.572, 5.412, 17.203], [3.962, 0.396, 18.236], [5.635, 4.721, 17.645], [2.124, 0.383, 21.712], [0.375, 1.498, 22.005], [2.125, 4.162, 23.108], [4.222, 10.675, 16.236], [5.628, 8.161, 21.516], [2.111, 1.684, 17.83], [3.454, 5.5, 15.758], [7.068, 6.26, 14.157], [1.2, 7.555, 16.157], [10.234, 7.665, 14.785], [2.229, 9.779, 17.925], [7.43, 4.329, 15.485], [9.414, 2.561, 15.889], [3.868, 4.27, 19.473], [1.08, 3.404, 15.032], [2.406, 4.112, 15.855], [4.748, 8.567, 15.692], [2.213, 0.914, 15.533], [0.809, 5.851, 16.083], [9.394, 4.234, 17.496], [7.496, 1.0, 16.06], [9.074, 6.612, 18.081], [5.784, 2.611, 15.816], [8.889, 9.199, 15.948]]}, "run_times": ["melt and quench of 2 cells with the learned potential PET-MAD, 64 runs (163 atoms): 2,409 to 5,309 s each on 4 vCPUs (AMD EPYC, Intel Xeon).", "r²SCAN relaxation, 127 runs (163 atoms): 123 to 1,104 s each on 16 vCPUs (AMD EPYC, Intel Xeon).", "HSE06 single point, 4 runs (163 atoms): 705 to 958 s each on 16 vCPUs (AMD EPYC, Intel Xeon)."]}